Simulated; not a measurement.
{"material": "amorphous As₃₃Si₁₇Se₂₆.₅Te₂₃.₅", "family": "chalcogenide glasses", "design": {"Ge": 0, "As": 33, "Sb": 0, "Si": 17, "Ga": 0, "chalcogens": {"Se": 53, "Te": 47}}, "nominal_atomic_percent": {"As": 33, "Si": 17, "Se": 26.5, "Te": 23.5}, "method": "A learned potential (a NEP fitted to r²SCAN-D3) cooled 16 melts of about 400 atoms from 1400 K at 0.5 K/ps in LAMMPS. The melts were cooled under 0.1 GPa, which was then released. The densities and neighbours are the potential's, at 300 K, over the 16 that stayed amorphous. The mean coordination counts an atom's neighbours, which lie within 1.18 times the sum of the covalent radii. The neighbours are counted in the same way. The rest are means over small cells, which the potential quenched faster. r²SCAN-D3 in the DFT code relaxed the atoms without spin, in a cell whose volume the potential had set, and HSE06 was run on the result. A gap lies between a cell's highest filled and lowest empty levels at Γ. The gap without tail states leaves about four orbitals per hundred atoms out of each band. The formation energy is from the elements' crystals, with no correction. The quench is many orders of magnitude faster than any real melt's, and the glass has no hydrogen or pores, so a deposited film may be denser or lighter. This composition may crystallise or unmix when it is really melted. In tests r²SCAN-D3 lowered the potential's resting cells by 20 to 75 meV/atom, so the potential's structures are approximate.", "check_against_measurements": {"summary": "This method's density was compared with 44 bulk chalcogenide glasses. It was 5% low on average and 12% low at worst, and a change between any two was off by 4.4% (root mean square). Between like glasses of one series it did no better than keeping the volume of an atom constant. The error follows the composition, for a reason that is unchecked. Ge–As–Se glasses with at most 25% Ge and at least 60% Se were 6 to 10% too light and GeS₂ 12%, while selenides with 33 to 40% Ge were within 2%, glasses with Ga within about 3%, and tellurides 0 to 5% too light. The number density is the same quantity over the known mean mass, so it has the same errors. No deposited film was compared, and nor was any gap, formation energy or coordination number.", "properties": {"density": {"bar": "met", "least_change_taken_as_resolved": "13%"}, "number density": {"bar": "met", "least_change_taken_as_resolved": "13%"}}}, "density_g_per_cm3": {"mean": 4.159, "standard_error": 0.013}, "atoms_per_nm3": {"mean": 31.149, "standard_error": 0.097}, "mean_coordination": {"mean": 2.696, "standard_error": 0.003}, "formation_energy_ev_per_atom": {"mean": -0.063, "standard_error": 0.007}, "r2scan_gap_ev": {"mean": 0.79, "standard_error": 0.111}, "r2scan_gap_without_tail_states_ev": {"mean": 1.507, "standard_error": 0.03}, "hse06_gap_ev": {"mean": 1.124, "standard_error": 0.131}, "hse06_gap_without_tail_states_ev": {"mean": 1.934, "standard_error": 0.038}, "each_glass_density_g_per_cm3": [4.134, 4.116, 4.134, 4.153, 4.2, 4.16, 4.171, 4.211, 4.257, 4.209, 4.134, 4.055, 4.093, 4.147, 4.148, 4.224], "neighbours": {"As": {"As": {"number": 1.522, "distance_angstrom": 2.511}, "Si": {"number": 0.37, "distance_angstrom": 2.405}, "Se": {"number": 0.301, "distance_angstrom": 2.447}, "Te": {"number": 0.838, "distance_angstrom": 2.66}}, "Si": {"As": {"number": 0.719, "distance_angstrom": 2.405}, "Si": {"number": 0.05, "distance_angstrom": 2.363}, "Se": {"number": 2.497, "distance_angstrom": 2.3}, "Te": {"number": 0.734, "distance_angstrom": 2.534}}, "Se": {"As": {"number": 0.374, "distance_angstrom": 2.447}, "Si": {"number": 1.602, "distance_angstrom": 2.3}, "Se": {"number": 0.001, "distance_angstrom": 2.358}, "Te": {"number": 0.019, "distance_angstrom": 2.668}}, "Te": {"As": {"number": 1.177, "distance_angstrom": 2.66}, "Si": {"number": 0.531, "distance_angstrom": 2.534}, "Se": {"number": 0.021, "distance_angstrom": 2.668}, "Te": {"number": 0.343, "distance_angstrom": 2.849}}}, "small_cells": {"asked": 6, "relaxed": 6, "with_hse06": 6, "whose_relaxation_ended_early": 0, "with_crystalline_order": 0}, "run_times": ["a learned potential's quench at 0.5 K/ps in LAMMPS, 4 melts to a run, 4 runs (400 atoms): 5,284 to 5,389 s each on 4 vCPUs (AMD EPYC).", "a learned potential's quench of 6 small cells in LAMMPS (80 atoms): 158 s on 4 vCPUs (Intel Xeon).", "r²SCAN-D3 relaxation, 6 runs (78 to 80 atoms): 157 to 412 s each on 16 vCPUs (AMD EPYC, Intel Xeon).", "r²SCAN-D3 single point, 6 runs (78 to 80 atoms): 11 to 41 s each on 16 vCPUs (AMD EPYC, Intel Xeon).", "HSE06 single point, 6 runs (78 to 80 atoms): 27 to 43 s each on 16 vCPUs (AMD EPYC, Intel Xeon)."]}